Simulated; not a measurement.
{"formula": "Y2Rh5Zn2Sb", "space_group": "P4/mbm", "property": "Mössbauer parameters", "of": {"nucleus": "121Sb"}, "method": {"name": "r²SCAN", "program": "dft", "known_error": "In our tests its isomer shifts missed 16 measured ones by 0.5 mm/s on average, and its quadrupole couplings missed 83 measured ones of various elements, three of them Sb's, by 10% in the median."}, "notes": ["The parameters are for atoms at rest. Velocities are for the γ ray of 37.13 keV. The coupling is eQVzz, for the ground level's tabulated quadrupole moment Q of −543 mb (Stone, IAEA, INDC(NDS)-0833, 2021).", "The isomer shift is against InSb, from the density at the nucleus by a straight line that is fitted to the measured shifts of 16 sites. In our tests that line put InSb itself at +0.47 mm/s, and not at zero. How well it ranks similar crystals hasn't been tested.", "Spin–orbit coupling is left out, which can move the gradients at and beside Sb. In our tests it moved some heavy elements' by next to nothing, and Bi's in Bi₂Se₃ by over half."], "values": {"sites": {"Sb": {"isomer_shift_mm_per_s": 2.53, "quadrupole_coupling_mm_per_s": -2.54, "Vzz_1e21_V_per_m2": 5.79, "asymmetry": 0, "Vzz_axis": "along c"}}}, "structure": {"cell": {"a": 9.635, "c": 3.618}, "sites": [["Y", "4g", 0.1737, 0.6737, 0], ["Rh", "2c", 0, 0.5, 0.5], ["Rh", "8j", 0.0681, 0.2056, 0.5], ["Zn", "4g", 0.3765, 0.8765, 0], ["Sb", "2a", 0, 0, 0]], "relaxed_in": "r²SCAN", "starting_structure": "a calculated one from the Alexandria database"}, "ground_state": {"method": "r²SCAN", "program": "dft", "energy_above_hull_meV_per_atom": 20, "magnetic_order": "none"}, "notes_on_the_results": {"notes": ["By Löwdin's projections, Sb's valence shell holds 1.51 s and 3.40 p electrons, of which the p orbital along the axis of Vzz holds 1.06 electrons, and the two across it 1.17 each on average. These counts move charge from anions to cations, so they compare only between sites with like neighbours, and to about 0.03 electron. In our tests an imbalance of under 0.2 electron followed the gradient poorly. In a few test crystals an s electron was worth about −19 mm/s of shift, and a p electron +1."]}, "run_times": {"this_property": ["r²SCAN single point with electric field gradients, 2 runs (20 atoms): 8 s (252 k-points) and 12 s (550 k-points) on 16 vCPUs (AMD EPYC).", "r²SCAN single point (20 atoms, 252 k-points): 32 s on 16 vCPUs (Intel Xeon).", "Together these used 14 vCPU-minutes."]}}